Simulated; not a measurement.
{"formula": "FePdTeO6", "space_group": "C2", "property": "magnetic ground state among collinear orders", "method": {"name": "r²SCAN+U (U = 2.5 eV on Fe)", "program": "dft", "known_error": "On oxides and halides with a U in our tests, it told rightly whether a magnet has a net moment or is an antiferromagnet in 158 of 184, missed measured ordered moments by 0.3 μB on average, and gave an order to 10 of 11 that really have none. Its competing phases and elements may have used any of our builds. Put on one zero, their energies agreed within 0.13 meV per atom in nine of ten, but about one magnetic run in fifty ended in another state."}, "notes": ["The moments are spins alone, and a site's is that within a sphere whose radius is about 0.4 of its atom's shortest bond.", "The values with spin–orbit coupling rest on a further run, with no atom moved and the spins started along c. All the others leave it out.", "The crystal's structure is within 0.1 Å of space group P312.", "In our tests on oxides, the gap in r²SCAN with a U missed measured ones by 0.5 eV on average, and was about as often too wide as too narrow.", "With a U, an order of the d orbitals can distort a crystal far more than it really does."], "caution": "Some of these results are doubtful; see the notes after them.", "structure": {"cell": {"a": 5.106, "b": 8.809, "c": 4.541, "beta": 90.26}, "sites": [["Fe", "2a", 0, 0, 0], ["Pd", "2b", 0, 0.6677, 0.5], ["Te", "2b", 0, 0.3338, 0.5], ["O", "4c", 0.1503, 0.4964, 0.734], ["O", "4c", 0.1703, 0.1779, 0.7333], ["O", "4c", 0.1839, 0.828, 0.7347]], "relaxed_in": "r²SCAN+U (U = 2.5 eV on Fe)", "starting_structure": "a calculated one, made by putting other elements into a structure from the Materials Project or the Crystallography Open Database and relaxing it with the learned potential PET-OMat"}, "values": {"magnetic_order": "antiferromagnetic", "kind_of_order_is_decided_in_this_method": true, "net_moment_μB_per_formula_unit": 0.0, "site_moments_μB": {"Fe": [3.55, -3.55]}, "with_spin_orbit": {"sizes_of_spin_moments_μB": {"Fe": 3.55}}, "without_it_on_the_same_k_points": {"sizes_of_spin_moments_μB": {"Fe": 3.55}}, "list_of_orders": [{"order": "the ground state's order (spins opposed in half of the Fe–Fe pairs at 4.54 Å, 2/3 at 5.10 Å and half at 6.82 Å)", "energy_meV_per_magnetic_atom": -2.4}, {"order": "spins opposed in all of the Fe–Fe pairs at 4.54 Å, none at 5.10 Å and all at 6.82 Å", "energy_meV_per_magnetic_atom": -2.2}, {"order": "spins opposed in all of the Fe–Fe pairs at 4.54 Å, 2/3 at 5.10 Å and 2/5 at 6.82 Å", "energy_meV_per_magnetic_atom": -2.0}, {"order": "spins opposed in none of the Fe–Fe pairs at 4.54 Å, 2/3 at 5.10 Å and 4/5 at 6.82 Å", "energy_meV_per_magnetic_atom": -1.9}, {"order": "parallel spins", "energy_meV_per_magnetic_atom": 0}]}, "ground_state": {"method": "r²SCAN+U", "program": "dft", "energy_above_hull_meV_per_atom": 66}, "notes_on_the_results": {"notes": ["By their coarse meshes of k-points, the list's energies can be several meV off.", "The crystal's relaxation began in space group P312 with 9 atoms in the primitive cell, and didn't keep that symmetry.", "Spins are opposed in half of the Fe–Fe pairs at 4.54 Å and in 2/3 at 5.10 Å.", "This is the lowest state found from eight collinear starts. The list's distances and energies, per Fe, are from rougher runs with fewer k-points, on the structure relaxed from parallel spins. With the full k-points, and relaxed only where that promised a gain, this state lies 2.4 meV per Fe below parallel spins. Relaxing this order promised next to no gain, so its structure is the one to which the parallel start relaxed. The list leaves out further states, from −1.9 up.", "The electrons with a U may settle in several states, and this is the lowest that a search found in this cell. The orbitals with a U have less symmetry than the starting structure, and the atoms were free to follow. A run that starts from free atoms' orbitals, with high parallel spins, ends instead in a metal. That lies 60 meV per atom above the lowest state that a search of the orbitals finds, with both on a starting guess that a learned potential had relaxed and DFT hadn't."]}}